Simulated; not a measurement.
{"formula": "AgCu2PdF8", "space_group": "C2/m", "property": "magnetic ground state among collinear orders", "method": {"name": "r²SCAN+U (U = 3 eV on Cu)", "program": "dft", "known_error": "It can choose the wrong order, or give one to a crystal that really has none, and on three antiferromagnets of divalent Cu in our tests, r²SCAN with a U made the strongest coupling 1.3 to 1.9 times the measured one. Its competing phases and elements may have used one too. Put on one zero, their energies agreed within 0.13 meV per atom in nine of ten, but about one magnetic run in fifty ended in another state."}, "notes": ["The moments are spins alone, and a site's is that within a sphere whose radius is about 0.4 of its atom's shortest bond.", "A label such as F2 counts that element's sites, in the structure's order.", "The polarisation is averaged over about 0.1 eV."], "caution": "Some of these results are doubtful; see the notes after them.", "values": {"magnetic_order": "ferrimagnetic", "kind_of_order_is_decided_in_this_method": true, "net_moment_μB_per_formula_unit": 0.75, "magnetisation_T": 0.057, "site_moments_μB": {"Ag": 0.49, "Cu": -0.76, "Pd": 1.3, "F2": 0.06, "F3": 0.05}, "spin_polarisation_at_fermi_level_percent": 16, "list_of_orders": [{"order": "the ground state's order (spins opposed in none of the Cu–Cu pairs at 3.36 Å, none of the Ag–Pd pairs at 3.51 Å, all of the Ag–Cu pairs at 3.65 Å and all of the Cu–Pd pairs at 3.69 Å)", "energy_meV_per_magnetic_atom": -25}, {"order": "spins opposed in all of the Cu–Cu pairs at 3.36 Å, all of the Ag–Pd pairs at 3.51 Å, all of the Ag–Cu pairs at 3.65 Å and half of the Cu–Pd pairs at 3.69 Å", "energy_meV_per_magnetic_atom": -17.4}, {"order": "Ag and Cu opposed to Pd (spins opposed in none of the Cu–Cu pairs at 3.36 Å, all of the Ag–Pd pairs at 3.51 Å, none of the Ag–Cu pairs at 3.65 Å and all of the Cu–Pd pairs at 3.69 Å)", "energy_meV_per_magnetic_atom": -10.1}, {"order": "Ag opposed to Cu and Pd (spins opposed in none of the Cu–Cu pairs at 3.36 Å, all of the Ag–Pd pairs at 3.51 Å, all of the Ag–Cu pairs at 3.65 Å and none of the Cu–Pd pairs at 3.69 Å)", "energy_meV_per_magnetic_atom": 0}]}, "structure": {"cell": {"a": 6.781, "b": 6.603, "c": 6.959, "beta": 95.63}, "sites": [["Ag", "2a", 0, 0, 0], ["Cu", "4i", 0.5052, 0, 0.7422], ["Pd", "2c", 0, 0, 0.5], ["F", "4i", 0.3116, 0, 0.5215], ["F", "4i", 0.3111, 0, 0.0287], ["F", "8j", 0.0059, 0.2126, 0.7362]], "relaxed_in": "r²SCAN+U (U = 3 eV on Cu)", "starting_structure": "a calculated one from the Alexandria database"}, "ground_state": {"method": "r²SCAN+U", "program": "dft", "energy_above_hull_meV_per_atom": 50}, "notes_on_the_results": {"notes": ["By their coarse meshes of k-points, the list's energies can be several meV off.", "Spins are parallel out to 3.59 Å, and opposed in all of the Cu–Pd pairs at 3.67 Å and in all at 3.71 Å.", "This is the lowest state found from 15 collinear starts. The list's distances and energies, per Cu or Pd atom, are from rougher runs with fewer k-points, on the structure relaxed from parallel spins. With the two compared states relaxed and with the full k-points, this state lies 29 meV per Cu or Pd atom below the state that parallel spins led to. Some spins of a parallel start turned over by themselves, so there is no relaxed parallel state to compare with. The list leaves out further states, from −7.7 up.", "The electrons with a U may settle in several states, and this is the lowest that a search found in this cell.", "The ground state's Fermi level lies about 0.4 eV below a gap of about 1.4 eV, with 1 hole between them for every 12 atoms. It isn't a half-metal: the majority spin has a gap of 1.69 eV, but the Fermi level lies 0.08 eV below it.", "The crystal comes out as a metal with its U, which suits insulators: a U favours moments, and an order of charges or orbitals that would open a gap can be missed."]}}